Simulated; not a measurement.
{"formula": "La(BH4)3", "space_group": "Fm-3c", "property": "effective masses", "method": {"name": "r²SCAN without spin–orbit coupling or phonons, as the bare bands' conductivity masses, averaged over each edge's carriers at 300 K", "program": "The DFT code and BoltzTraP2 26.3.1"}, "notes": ["The distance to the next band is the least at one k-point, among the states within 0.1 eV of the edge.", "Spin–orbit coupling splits a degenerate valence top, and in our tests on nine cubic crystals made the holes' density-of-states mass 1.8 times lighter.", "Coordinates of k are in the reciprocal axes of the conventional cell.", "The remaining notes are on the crystal's structure and ground state.", "The gap in r²SCAN is typically 20 to 30% too narrow, by our tests."], "caution": "Some of these results are doubtful; see the notes after them.", "structure": {"cell": {"a": 11.667}, "sites": [["La", "8b", 0, 0, 0], ["B", "24c", 0.25, 0, 0], ["H", "96i", 0, 0.0873, 0.1917]], "relaxed_in": "r²SCAN", "starting_structure": "a calculated one from the Open Quantum Materials Database"}, "values": {"electron_mass_mₑ": 30, "electron_density_of_states_mass_mₑ": 40, "effective_density_of_conduction_states_at_300_K_per_cm3": 6.3e+21, "conduction_bottom_at": "near k = (0.14, 0.14, 0.14)", "distance_to_the_next_conduction_band_eV": 0.0, "hole_mass_mₑ": 1.3, "hole_density_of_states_mass_mₑ": 3.6, "effective_density_of_valence_states_at_300_K_per_cm3": 1.7e+20, "valence_top_at": "Γ", "distance_to_the_next_valence_band_eV": 0.0}, "ground_state": {"method": "r²SCAN", "program": "dft", "energy_above_hull_meV_per_atom": 0, "magnetic_order": "none"}, "notes_on_the_results": {"notes": ["Three bands meet at the conduction bottom, to within 5 meV.", "Three bands meet at the valence top, to within 5 meV.", "HSE06 puts the conduction bottom at Γ, so the electrons' masses may differ from these.", "The remaining notes are on the crystal's structure and ground state.", "The crystal's relaxation began in space group R-3c with 32 atoms in the primitive cell, and ended within 0.03 Å of the higher symmetry of space group Fm-3c."], "on_the_method": {"known_error": "We have no test on bands as narrow as its electrons', whose masses depend strongly on the functional, and whose real carriers often hop as small polarons, while in our tests the holes' masses of nine semiconductors were 13% off HSE06's."}}, "run_times": {"this_property": ["r²SCAN single point with band energies, 6 runs (32 atoms, 3×3×3 k-mesh): from 7 s (bands at 19 k-points) to 25 s (bands at 89 k-points) on 16 vCPUs (Intel Xeon), summing to 1.8 min.", "r²SCAN single point with band energies (32 atoms, 3×3×3 k-mesh, bands at 1 k-point): 6 s on 4 vCPUs (Intel Xeon).", "BoltzTraP2, band interpolation and Boltzmann transport (32 atoms, 23 bands, 458 irreducible k-points): 16 s on 4 vCPUs (AMD EPYC).", "Together these used 30 vCPU-minutes."]}}